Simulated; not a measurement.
{"formula": "SrLa2S2F4", "space_group": "I4/mmm", "property": "point defect", "of": {"defect": "S vacancy"}, "method": {"name": "DD-RSH-CAM supercell at one k-point, with the atoms held where r²SCAN left them after a search in PBEsol, and corrected for its size", "program": "VASP 6.6.1, with our DFT code for the band gap and the permittivities, and pydefect 0.10.1 for the correction", "known_error": "Seven anion vacancies' levels were 0.2 eV from measured ones on average."}, "notes": ["Charges from +2 to 0 were calculated, in a supercell of 81 atoms whose images lie 12.2 Å apart. There, at one mean-value k-point, away from Γ, VASP relaxed five defect structures with PBEsol, and then, with r²SCAN, the best at each charge that the defect held. A relaxation stops, often at its first step in the second functional, once it is predicted to gain under 4 meV more in the first or 8 meV in the second, and that gain is counted. One that runs out of steps may have up to 50 meV left. The size correction (after Kumagai and Oba) uses a static permittivity of 11.3 to 14.9 by axis.", "VASP then ran DD-RSH-CAM on four of the defect's structures and on the perfect cell, with the atoms held. Those are the states that were stable in r²SCAN or might become so, and the hybrid hasn't tested any other charge. The valence-band top is the perfect cell's highest level, moved by r²SCAN's step from its k-point to the true top, and the gap of 3.5 eV is DD-RSH-CAM's by our DFT code. DD-RSH-CAM's share of exact exchange falls from 100% at short range to 24% at long range, which is the inverse of the crystal's electronic permittivity, and is half way between at 0.4 Å.", "In our tests on seven alkali halides, DD-RSH-CAM's gap was within 0.45 eV of the measured one in five, and 0.8 and 1.3 eV too wide in the two fluorides. So this gap may be too wide, and levels may lie nearer one edge or both than is given.", "The remaining notes are on the crystal's structure and ground state.", "The gap in r²SCAN is typically 20 to 30% too narrow, by our tests."], "caution": "Some of these results are doubtful; see the notes after them.", "values": {"host_band_gap_eV": 3.54, "stable_charges": [2, 1, 0], "further_charges_may_be_stable": true, "transition_levels": [{"charges": "+2/+1", "above_valence_band_eV": 2.7, "below_conduction_band_eV": 0.84}, {"charges": "+1/0", "above_valence_band_eV": null, "below_conduction_band_eV": null}]}, "structure": {"cell": {"a": 4.062, "c": 19.747}, "sites": [["Sr", "2a", 0, 0, 0], ["La", "4e", 0, 0, 0.345], ["S", "4e", 0, 0, 0.1966], ["F", "8g", 0, 0.5, 0.0726]], "relaxed_in": "r²SCAN", "starting_structure": "a calculated one, made by putting other elements into a structure from the Materials Project or the Crystallography Open Database and relaxing it with the learned potential PET-OMat"}, "ground_state": {"method": "r²SCAN", "program": "our DFT code", "energy_above_hull_meV_per_atom": 1, "magnetic_order": "none"}, "notes_on_the_results": {"notes": ["As the Fermi level rises through the gap, the defect's charge goes from +2 to +1, then 0. (+2/+1) lies 2.70 eV above the valence-band top and 0.84 eV below the conduction-band bottom. (+1/0) isn't settled: at a charge of 0, a further electron may well be held like the one before it, but this method can't show by how much. It isn't known whether the defect can turn negative.", "Counting from the valence-band top, the study from r²SCAN's energies, in HSE06's gap of 2.7 eV, has (+2/+1) at 2.11 eV; (+1/0) not settled. That puts (+2/+1) 0.64 eV below HSE06's conduction-band bottom.", "At a charge of +2, its 5 nearest La (at first 2.93 to 2.99 Å away) move about 0.15 Å outwards, its 4 nearest F (at first 3.18 Å away) move about 0.2 Å inwards, and its 4 nearest S (at first 3.56 Å away) move about 0.15 Å inwards. At a charge of +1, with one unpaired electron and 83% of the atoms' spin on five La, its 5 nearest La (at first 2.93 to 2.99 Å away) move about 0.05 Å outwards, its 4 nearest F (at first 3.18 Å away) move about 0.1 Å inwards, and its 4 nearest S (at first 3.56 Å away) move about 0.1 Å inwards.", "In DD-RSH-CAM some of the charge is in a band at a charge of 0, so that state is left out.", "Much of the conduction-band bottom lies on La, whose 4f levels r²SCAN misplaces, so the defect's levels are less sure than usual.", "These further numbers aren't settled. A state at a charge of 0 isn't counted, since some of the charge is in a band. If it is counted, then by DD-RSH-CAM's own states, at +2, +1 and 0, (+1/0) lies 0.49 eV inside the conduction band. The energy of so spread an electron depends on the cell. At its one k-point, the perfect crystal's lowest empty level lies 0.44 eV above the conduction-band bottom, and the electron gains up to 0.37 eV by exchange with itself."]}, "run_times": {"this_property": ["Our DFT code, r²SCAN DFPT permittivity and Born charges with their ground state (9 atoms, 100 k-points, further k-points of its own for the field's response): 11 s on 16 vCPUs (AMD EPYC).", "Our DFT code, RPA@r²SCAN dielectric matrix at one q-point with its ground state (9 atoms, 9 k-points, 679 empty bands, 150 eV screening cutoff): 14 s on 16 vCPUs (Intel Xeon).", "Our DFT code, DD-RSH-CAM single point (9 atoms, 64 k-points): 7.1 min on 16 vCPUs (Intel Xeon).", "Our DFT code, DD-RSH-CAM's screened stand-in single point with band energies (9 atoms, 64 k-points, bands at 1 k-point): 6.8 min on 16 vCPUs (Intel Xeon).", "Our DFT code, r²SCAN single point (9 atoms, 64 k-points): 6 s on 4 vCPUs (Intel Xeon).", "Our DFT code, HSE06 single point with band energies (9 atoms, 64 k-points, bands at 1 k-point): 9.2 min on 16 vCPUs (Intel Xeon).", "Our DFT code, r²SCAN single point with band energies (9 atoms, 147 k-points, bands at 4 k-points): 8 s on 4 vCPUs (Intel Xeon).", "Our DFT code, r²SCAN DFPT Γ-point phonons, permittivity and Born charges with their ground state (9 atoms, 100 k-points, further k-points of its own for the field's response): 20 s on 16 vCPUs (AMD EPYC).", "pydefect, finite-size charge corrections, 11 runs: 2 to 4 s each on 4 vCPUs, summing to 26 s.", "Its runs, timed or not, include those on the perfect crystal, and the semilocal search for the defect's structures."]}}